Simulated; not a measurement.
{"formula": "C3H12BN", "space_group": "P2_1/c", "property": "Bader charges", "method": {"name": "r²SCAN+rVV10, with Bader's analysis of the density", "program": "our DFT code", "known_error": "In our tests on over 100 crystals, our DFT code's and VASP's mean charges of an element differed by 0.01 e in the median, and by about 0.3 e at most, in perchlorates, where our DFT code's match a calculation with all the electrons."}, "notes": ["Sites are numbered by element in the order of the structure's list, and are given only where an element's atoms differ by 0.05 e or more.", "A Bader charge is not an oxidation state: in a salt it's usually smaller, and in an alloy it also counts how the atoms share the space.", "Our own script averages the atoms' charges, and gives any maximum of the density on a bond between two like atoms of a non-metal or metalloid to those atoms.", "The remaining notes are on the crystal's structure and ground state.", "In a crystal of molecules, the gap in r²SCAN+rVV10 was typically 35 to 45% narrower than by G₀W₀ in our tests."], "structure": {"cell": {"a": 9.01, "b": 8.428, "c": 7.192, "beta": 99.56}, "sites": [["C", "4e", 0.0352, 0.1136, 0.298], ["C", "4e", 0.1555, 0.0015, 0.2494], ["C", "4e", 0.3052, 0.0861, 0.2608], ["H", "4e", 0.0221, 0.2162, 0.204], ["H", "4e", 0.0664, 0.158, 0.442], ["H", "4e", 0.0743, 0.5558, 0.2128], ["H", "4e", 0.122, 0.5475, 0.6073], ["H", "4e", 0.1697, 0.599, 0.8471], ["H", "4e", 0.2983, 0.1832, 0.1591], ["H", "4e", 0.3407, 0.1369, 0.4009], ["H", "4e", 0.3243, 0.0399, 0.802], ["H", "4e", 0.3749, 0.6112, 0.1038], ["H", "4e", 0.3971, 0.5681, 0.5903], ["H", "4e", 0.4261, 0.6682, 0.3763], ["H", "4e", 0.431, 0.6168, 0.8117], ["B", "4e", 0.412, 0.5594, 0.2622], ["N", "4e", 0.4267, 0.5214, 0.723]], "relaxed_in": "r²SCAN+rVV10", "starting_structure": "a measured one from the Crystallography Open Database"}, "values": {"mean_charges_e": {"C": 0.11, "H": -0.08, "B": 1.93, "N": -1.29}, "charges_of_unlike_sites_e": {"C1": -0.02, "C2": 0.03, "C3": 0.32, "H1": 0.0, "H2": 0.0, "H3": 0.03, "H4": 0.0, "H5": 0.01, "H6": 0.03, "H7": 0.03, "H8": -0.65, "H9": -0.65, "H10": 0.44, "H11": -0.65, "H12": 0.43}, "mean_basin_volumes_Å3": {"C": 8.8, "H": 7.6, "B": 3.2, "N": 11.6}}, "ground_state": {"method": "r²SCAN+rVV10", "program": "our DFT code", "energy_above_hull_meV_per_atom": 174, "magnetic_order": "none"}, "notes_on_the_results": {"notes": ["The remaining notes are on the crystal's structure and ground state.", "Its volume ends 7% smaller than in the measured structure from which it began. The calculation leaves out thermal and zero-point expansion."]}, "run_times": {"this_property": ["Our DFT code, r²SCAN+rVV10 single point with Bader charges (68 atoms, 72 k-points): 26 s on 16 vCPUs (AMD EPYC)."]}}